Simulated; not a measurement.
{"formula": "Y8AuSb3Te4", "space_group": "R-3m", "property": "orbital make-up of the electronic states", "method": {"name": "r²SCAN+rVV10, with Löwdin's projections of the states", "program": "our DFT code", "known_error": "In our tests on 61 crystals, our DFT code and VASP agreed within 0.05 eV on a centre and 1 point on a share nine times in ten, but another choice of orbitals often changes a share by 10 to 60% of itself, and typically moves a centre by 0.1 eV, or by 0.3 for an early metal's d and 0.7 for a metal's p."}, "notes": ["Our DFT code projects the states on free atoms' orbitals, made orthogonal by Löwdin's method, and our own script averages over energy, so counts and shares are approximate.", "A shell's centre is the mean energy of the middle 80% of its filled states, over all its element's atoms, and its marks are the means around their 10% and 90% points. Its count includes its share of the bonds, so a formally empty shell has one too.", "Energies are from the Fermi level, and states are counted down to −12 eV, or −17 for Y 4d, Sb 5s, Sb 5p, Te 5s and Te 5p. A shell may have gaps between its marks, so its centre is a mean and needn't be a level. Weight in a distant band can pull a mark far out, and the centre too.", "Densities of states are of both spins, and are converged to about 5%, except beside narrow peaks and in dips. Those at the Fermi level are averaged over about 0.1 eV, so beside a steep edge they take in its tail.", "The rest of the states lies in shells that aren't named, such as most elements' outer s, or in no orbital, as between the atoms. Most metals' empty p shells aren't projected on, so their neighbours' counts and shares take in part of that weight.", "The d shell of Y is wide enough to take in part of the neighbours' states, so its weight in the filled states and at the Fermi level can be too high.", "These states are calculated without spin–orbit coupling, which would split Au 5d, Sb 5p and Te 5p."], "caution": "The crystal's structure or ground state is in some doubt; see the notes after the results.", "values": {"filled_shells": {"Y 4d": {"electrons_per_atom": 2.1, "centre_eV": -2.86, "lower_mark_eV": null, "upper_mark_eV": -0.3}, "Au 5d": {"electrons_per_atom": 9.5, "centre_eV": -5.07, "lower_mark_eV": -5.3, "upper_mark_eV": -4.6}, "Sb 5s": {"electrons_per_atom": 1.5, "centre_eV": -9.8, "lower_mark_eV": -10.1, "upper_mark_eV": -9.1}, "Sb 5p": {"electrons_per_atom": 3.9, "centre_eV": -2.84, "lower_mark_eV": -4.4, "upper_mark_eV": -2.0}, "Te 5s": {"electrons_per_atom": 1.6, "centre_eV": -12.45, "lower_mark_eV": -12.8, "upper_mark_eV": -11.8}, "Te 5p": {"electrons_per_atom": 4.6, "centre_eV": -4.08, "lower_mark_eV": -5.3, "upper_mark_eV": -2.8}}, "states_at_the_fermi_level_per_eV_per_atom": 0.41, "mean_states_per_eV_per_atom_in_ranges_from_the_fermi_level": {"−1.5 to 0 eV": 0.25, "−0.3 to 0 eV": 0.54, "0 to 0.3 eV": 0.4, "0 to 1.5 eV": 0.52}, "shares_at_the_fermi_level_percent": {"Y 4d": 79, "Te 5p": 4, "Sb 5p": 4, "Au 5d": 1, "the rest": 13}, "states_at_the_fermi_level_per_eV_per_atom_of_its_element": {"Y 4d": 0.64, "Au 5d": 0.038, "Sb 5s": 0.003, "Sb 5p": 0.078, "Te 5s": 0.004, "Te 5p": 0.064}}, "structure": {"cell": {"a": 8.66, "c": 21.439}, "sites": [["Y", "6c", 0, 0, 0.254], ["Y", "18h", 0.1602, 0.8398, 0.0775], ["Au", "3a", 0, 0, 0], ["Sb", "9e", 0.5, 0, 0], ["Te", "3b", 0, 0, 0.5], ["Te", "9d", 0.5, 0, 0.5]], "relaxed_in": "r²SCAN+rVV10", "starting_structure": "a calculated one from the Alexandria database"}, "ground_state": {"method": "r²SCAN+rVV10", "program": "our DFT code", "energy_above_hull_meV_per_atom": 27, "magnetic_order": "ferromagnetic", "kind_of_order_is_decided_in_this_method": false}, "notes_on_the_results": {"notes": ["Part of Y 4d lies far down, among the s bands, which pull its lower mark down to −7.8 eV, so that isn't given as a value.", "Within 1.5 eV of the Fermi level the density of states, per eV and atom and averaged over about 0.1 eV, is highest (0.90) at the upper end of that range. Unaveraged, it is under 0.002, as in a gap or a very light band, from about −1.38 to −0.98 eV.", "The remaining notes are on the crystal's structure and ground state.", "The magnetic order is undecided, since the lowest states are too close to rank with confidence. DFT often gives a metal weak moments that the real one lacks, so this one's may not be real."]}, "run_times": {"this_property": ["Our DFT code, r²SCAN+rVV10 single point with density of states, 2 runs (16 atoms, 10×10×10 k-mesh for the density of states, spin-polarised): 3.3 min (8×8×8 k-mesh) and 4.1 min (5×5×5 k-mesh) on 16 vCPUs (Intel Xeon)."]}}